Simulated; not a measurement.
{"formula": "La2Pd3PtAl4", "space_group": "P-4m2", "property": "plasma frequency and Fermi velocity", "method": {"name": "r²SCAN", "program": "The DFT code and BoltzTraP2 26.3.1", "known_error": "In our tests on 28 metals, its plasma frequencies missed the measured ones by 13% in the median and were mostly too high, most of all in the magnets Fe and FeSn, at 1.7 and 2.6 times the measured."}, "notes": ["BoltzTraP2 interpolated the bands from 660 irreducible k-points. The sums over the Fermi surface are at 300 K, without spin–orbit coupling. The plasma frequency is Drude's, unscreened. All electrons are taken to have one mean free path λ, which isn't calculated. Correlations that make electrons heavier are left out."], "structure": {"cell": {"a": 4.396, "c": 10.178}, "sites": [["La", "2g", 0, 0.5, 0.2477], ["Pd", "1a", 0, 0, 0], ["Pd", "2g", 0, 0.5, 0.6297], ["Pt", "1b", 0.5, 0.5, 0], ["Al", "1c", 0.5, 0.5, 0.5], ["Al", "1d", 0, 0, 0.5], ["Al", "2g", 0, 0.5, 0.8782]], "relaxed_in": "r²SCAN", "starting_structure": "a calculated one from the Alexandria database"}, "values": {"plasma_frequency_eV": 4.23, "rms_fermi_velocity_1e5_m_per_s": 4.24, "resistivity_times_mean_free_path_1e-16_ohm_m2": 12.7, "lowest_plasma_frequency_eV": 2.77, "highest_plasma_frequency_eV": 4.8, "resistivity_times_mean_free_path_along_best_axis_1e-16_ohm_m2": 9.7, "resistivity_times_mean_free_path_along_worst_axis_1e-16_ohm_m2": 33.5}, "ground_state": {"method": "r²SCAN", "program": "dft", "energy_above_hull_meV_per_atom": 25, "magnetic_order": "none"}, "notes_on_the_results": {"notes": ["The plasma frequency is 4.80 eV in the ab plane and 2.77 along c, with a root mean square of 4.23. On their own k-mesh, these sums have 0.75 states per eV and atom at the Fermi level.", "The resistivity times λ is 9.70 × 10⁻¹⁶ Ω m² in the ab plane and 33.5 along c, with a harmonic mean of 12.7."]}, "run_times": {"this_property": ["r²SCAN single point with band energies (10 atoms, 256 k-points, bands at 50 k-points): 24 s on 4 vCPUs (AMD EPYC).", "r²SCAN single point with band energies, 6 runs (10 atoms, 256 k-points): from 12 s (bands at 115 k-points) to 26 s (bands at 660 k-points) on 16 vCPUs (AMD EPYC), summing to 2.0 min.", "BoltzTraP2, band interpolation and Boltzmann transport, 4 runs (10 atoms): from 5 s (8 bands, 50 irreducible k-points) to 10 s (9 bands, 660 irreducible k-points) on 4 vCPUs (AMD EPYC), summing to 27 s.", "Together these used 35 vCPU-minutes."]}}